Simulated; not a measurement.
{"formula": "Cu2ZrF8", "space_group": "I222", "property": "magnetic ground state among collinear orders", "method": {"name": "r²SCAN", "program": "dft", "known_error": "On insulators without a U in our tests, it told rightly whether a magnet has a net moment or is an antiferromagnet in 124 of 135, missed measured ordered moments by 0.4 μB on average, and gave an order to 9 of 22 that really have none."}, "notes": ["The moments are spins alone, and a site's is that within a sphere whose radius is about 0.4 of its atom's shortest bond.", "A label such as F1 counts that element's sites, in the structure's order."], "caution": "Some of these results are doubtful; see the notes after them.", "values": {"magnetic_order": "antiferromagnetic", "kind_of_order_is_decided_in_this_method": true, "net_moment_μB_per_formula_unit": 0.0, "site_moments_μB": {"Cu": [0.77, -0.77], "F1": [0.05, -0.05], "F2": [0.05, -0.05]}, "list_of_orders": [{"order": "the ground state's order (spins opposed in none of the Cu–Cu pairs at 3.76 Å, all at 4.59 Å and none at 5.18 Å)", "energy_meV_per_magnetic_atom": -1.8}, {"order": "spins opposed in all of the Cu–Cu pairs at 3.76 Å, none at 4.59 Å and none at 5.18 Å", "energy_meV_per_magnetic_atom": -0.8}, {"order": "spins opposed in half of the Cu–Cu pairs at 3.76 Å, all at 4.59 Å and all at 5.18 Å", "energy_meV_per_magnetic_atom": -0.7}, {"order": "spins opposed in half of the Cu–Cu pairs at 3.76 Å, all at 4.59 Å and none at 5.18 Å", "energy_meV_per_magnetic_atom": -0.6}, {"order": "parallel spins", "energy_meV_per_magnetic_atom": 0}]}, "structure": {"cell": {"a": 5.182, "b": 5.413, "c": 9.883}, "sites": [["Cu", "4i", 0, 0, 0.268], ["Zr", "2b", 0.5, 0, 0], ["F", "8k", 0.1698, 0.1973, 0.6022], ["F", "8k", 0.2203, 0.1415, 0.8642]], "relaxed_in": "r²SCAN", "starting_structure": "a calculated one from the Alexandria database"}, "ground_state": {"method": "r²SCAN", "program": "dft", "energy_above_hull_meV_per_atom": 38}, "notes_on_the_results": {"notes": ["By their coarse meshes of k-points, the list's energies can be several meV off.", "Spins are parallel out to 3.76 Å, and opposed in all of the Cu–Cu pairs at 4.59 Å and in none at 5.18 Å. The spins form alternating (001) layers, 4.9 Å apart.", "This is the lowest state found from 11 collinear starts. The list's distances and energies, per Cu, are from rougher runs with fewer k-points, on the structure relaxed from parallel spins. With the full k-points, and relaxed only where that promised a gain, this state lies 1.8 meV per Cu below parallel spins. The list leaves out further states, from −0.5 up.", "Without a U, the gap in r²SCAN of a compound with moments on an open d shell can be several times too narrow."]}}